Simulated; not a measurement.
{"formula": "Ba2SiTe4", "space_group": "P2_1/m", "property": "Seebeck coefficient against doping and temperature", "of": {"carriers": "electrons"}, "method": {"name": "Boltzmann equation at a constant relaxation time, on r²SCAN's bands with spin–orbit coupling and without rVV10", "program": "The DFT code and BoltzTraP2 26.3.1", "known_error": "In our only tests with gaps over 1 eV in r²SCAN, on three oxides and TiCoSb, whose gaps reach 2.2 eV, it fell short of all 14 measured coefficients, typically by a third."}, "notes": ["BoltzTraP2 interpolated the bands from 267 k-points that symmetry leaves distinct, and misses further points near the edges by about 1 meV.", "Each mass is that of one parabolic band with as many electrons and the same conductivity or Seebeck coefficient.", "The values without an axis are for grains of all orientations side by side. In so low a symmetry the axes are the conductivity's principal ones, which are found anew at each doping and temperature.", "While one sign of carrier conducts, the coefficient depends on how the relaxation time changes with energy, and not on its length. The second set of values has scattering in proportion to the density of states, which in doped crystals missed measurements by more, nearly always falling short, and sometimes had the wrong sign.", "The highest power factor is sought among the dopings of 10¹⁷ to 10²¹ per cm³ that give the coefficient the carriers' own sign, and leave the Fermi level within 0.5 eV of the gap.", "Doping only moves the Fermi level in the static crystal's bands, which is crude at 10²¹ per cm³. Phonon drag and polarons are left out, and whether the crystal can be so doped or so heated isn't calculated.", "The remaining notes are on the crystal's structure and ground state.", "The gap in r²SCAN+rVV10 is typically 20 to 30% too narrow, by our tests.", "With spin–orbit coupling a gap in r²SCAN+rVV10 is usually too narrow, so it needn't be nearer the real one than the gap without."], "caution": "Some of these results are doubtful; see the notes after them.", "structure": {"cell": {"a": 7.491, "b": 7.601, "c": 9.634, "beta": 108.84}, "sites": [["Ba", "2e", 0.2176, 0.25, 0.0497], ["Ba", "2e", 0.2785, 0.25, 0.575], ["Si", "2e", 0.7911, 0.25, 0.2077], ["Te", "2e", 0.5924, 0.25, 0.3738], ["Te", "2e", 0.6257, 0.25, 0.9354], ["Te", "4f", 0.0093, 0.5076, 0.2702]], "relaxed_in": "r²SCAN+rVV10", "starting_structure": "a calculated one from the Materials Project"}, "values": {"net_doping_per_cm3": [1e+18, 1e+19, 1e+20, 1e+21], "seebeck_coefficient_microvolt_per_K": {"300 K": [-532, -335, -146, -24], "600 K": [-602, -404, -209, -56], "900 K": [-644, -449, -253, -86]}, "seebeck_coefficient_with_scattering_by_density_of_states_microvolt_per_K": {"300 K": [-465, -274, -118, 6], "600 K": [-560, -363, -173, -9], "900 K": [-598, -405, -210, -33]}, "seebeck_coefficient_by_axis_microvolt_per_K": {"best conducting": {"300 K": [-536, -338, -147, -28], "600 K": [-605, -407, -211, -57], "900 K": [-643, -450, -254, -83]}, "second": {"300 K": [-534, -337, -146, -13], "600 K": [-600, -402, -206, -44], "900 K": [-640, -442, -246, -77]}, "third": {"300 K": [-473, -279, -113, -59], "600 K": [-591, -394, -214, -128], "900 K": [-680, -492, -306, -170]}}, "conductivity_over_relaxation_time_1e18_per_ohm_m_s": {"300 K": [0.036, 0.36, 3.4, 20], "600 K": [0.031, 0.31, 2.9, 19], "900 K": [0.026, 0.26, 2.5, 17]}, "conductivity_over_relaxation_time_by_axis_1e18_per_ohm_m_s": {"best conducting": {"300 K": [0.059, 0.59, 5.7, 35], "600 K": [0.052, 0.52, 5.0, 33], "900 K": [0.044, 0.44, 4.2, 30]}, "second": {"300 K": [0.044, 0.44, 4.2, 22], "600 K": [0.038, 0.37, 3.6, 21], "900 K": [0.031, 0.31, 3.0, 19]}, "third": {"300 K": [0.0059, 0.055, 0.38, 2.5], "600 K": [0.0037, 0.036, 0.32, 2.9], "900 K": [0.0033, 0.033, 0.32, 3.4]}}, "undoped_seebeck_coefficient_microvolt_per_K": {"600 K": 222, "900 K": 137}, "undoped_seebeck_coefficient_with_scattering_by_density_of_states_microvolt_per_K": {"600 K": 586, "900 K": 329}, "undoped_seebeck_coefficient_by_axis_microvolt_per_K": {"best conducting": {"600 K": 435, "900 K": 299}, "second": {"600 K": -730, "900 K": -570}, "third": {"600 K": 786, "900 K": 489}}, "undoped_conductivity_over_relaxation_time_1e18_per_ohm_m_s": {"600 K": 2e-05, "900 K": 0.0023}, "undoped_conductivity_over_relaxation_time_by_axis_1e18_per_ohm_m_s": {"best conducting": {"600 K": 4.2e-05, "900 K": 0.0049}, "second": {"600 K": 1.3e-05, "900 K": 0.0014}, "third": {"600 K": 5.5e-06, "900 K": 0.00059}}, "undoped_carriers_of_each_sign_per_cm3": {"600 K": 260000000000000.0, "900 K": 3.7e+16}, "fermi_level_above_the_conduction_band_bottom_eV": {"300 K": [-0.09, -0.03, 0.05, 0.26], "600 K": [-0.24, -0.12, 0.01, 0.24], "900 K": [-0.41, -0.24, -0.05, 0.22]}, "conductivity_mass_in_electron_masses": {"300 K": [0.77, 0.78, 0.82, 1.4], "600 K": [0.91, 0.91, 0.96, 1.5], "900 K": [1.1, 1.1, 1.1, 1.6]}, "seebeck_mass_in_electron_masses": {"300 K": [1.3, 1.3, 1.3, 0.79], "600 K": [1.2, 1.2, 1.1, 0.94], "900 K": [1.1, 1.1, 1.1, 1.0]}, "highest_power_factor_over_relaxation_time_1e10_W_per_m_K2_s": {"300 K": 7.4, "600 K": 13, "900 K": 19}, "doping_at_that_power_factor_per_cm3": {"300 K": 8e+19, "600 K": 2e+20, "900 K": 3e+20}, "seebeck_coefficient_at_that_power_factor_microvolt_per_K": {"300 K": -167, "600 K": -175, "900 K": -175}, "gap_of_these_bands_eV": 1.3}, "ground_state": {"method": "r²SCAN+rVV10", "program": "dft", "energy_above_hull_meV_per_atom": 3, "magnetic_order": "none"}, "notes_on_the_results": {"notes": ["The bands have a gap of 1.30 eV, against a gap of 1.44 eV without spin–orbit coupling.", "Within 0.3 eV of their bottom, the conduction bands have minima at the zone-boundary point k = (0.5, 0, 0) (one valley). Here k is in the reciprocal axes of the conventional cell. Valleys with a barrier of under 15 meV between them count as one.", "The undoped values hang on the gap, and the coefficient above all on the assumption that electrons and holes have the same relaxation time. At 600 and 900 K they hold only for a perfect crystal, since a real one's defects can outnumber so few carriers. At 600 K the coefficient can be tens of μV/K off, since the sums count no state over 18 kT from the Fermi level. At 300 K the gap is too wide for the sums to give them.", "The remaining notes are on the crystal's structure and ground state.", "Learned potentials relaxed some other structures of this formula and put them higher, and DFT didn't calculate them, so one may still be lower."]}, "run_times": {"this_property": ["r²SCAN single point, 2 runs (14 atoms): 10 s (3×3×3 k-mesh) and 87 s (72 k-points) on 4 vCPUs.", "r²SCAN single point with band energies, 2 runs (14 atoms, 3×3×3 k-mesh): 12 s (bands at 10 k-points) and 41 s (bands at 55 k-points) on 4 vCPUs.", "r²SCAN+SOC single point with band energies, 4 runs (14 atoms, 3×3×3 k-mesh): from 25 s (bands at 21 k-points) to 2.1 min (bands at 150 k-points) on 16 vCPUs (AMD EPYC), summing to 4.3 min.", "BoltzTraP2, band interpolation and Boltzmann transport (14 atoms, 11 bands, 267 irreducible k-points): 11 s on 4 vCPUs (AMD EPYC).", "BoltzTraP2, band interpolation and search for valleys (14 atoms, 11 bands, 267 irreducible k-points): 7 s on 4 vCPUs (AMD EPYC).", "Together these used 81 vCPU-minutes."]}}